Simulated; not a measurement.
{"formula": "Ag2InAlTe4", "space_group": "I-4", "property": "piezoelectric response", "method": {"name": "r²SCAN+rVV10, from the Berry phases and stresses of strained cells, the Born charges and the vibrations at Γ, at 0 K, with the response to a field in r²SCAN", "program": "dft", "known_error": "In our tests of r²SCAN on three crystals like wurtzite, d₃₃ was 2 to 20% from the measured one, and a soft crystal's coefficients, or those whose electrons' and atoms' parts largely cancel, can be much further off."}, "notes": ["The coefficients are the independent ones of one domain, in Voigt's notation, with x along a and y in the plane of a and b. e is for a held strain, and d for a free crystal.", "The values leave out spin–orbit coupling.", "The remaining notes are on the crystal's structure and ground state.", "r²SCAN+rVV10 puts Cu's and Ag's filled d levels too high, so such a compound's gap is typically 0.6 to 1.1 eV too narrow, and can close.", "With spin–orbit coupling a gap in r²SCAN+rVV10 is usually too narrow, so it needn't be nearer the real one than the gap without."], "caution": "Some of these results are doubtful; see the notes after them.", "structure": {"cell": {"a": 6.412, "c": 12.382}, "sites": [["Ag", "2a", 0, 0, 0], ["Ag", "2c", 0, 0.5, 0.25], ["In", "2b", 0, 0, 0.5], ["Al", "2d", 0, 0.5, 0.75], ["Te", "8g", 0.2373, 0.2584, 0.8693]], "relaxed_in": "r²SCAN+rVV10", "starting_structure": "a calculated one, made by putting other elements into a structure from the Materials Project or the Crystallography Open Database and relaxing it with the learned potential PET-OMat"}, "values": {"largest_longitudinal_e_C_per_m2": 0.12, "largest_longitudinal_d_pC_per_N": 2.9, "largest_shear_d_pC_per_N": 6.5, "size_of_hydrostatic_d_pC_per_N": 0.0, "largest_longitudinal_g_mV_m_per_N": 30.9, "largest_thickness_coupling_k2_percent": 0.2, "largest_shear_thickness_coupling_k2_percent": 0.9, "largest_clamped_film_e31f_C_per_m2": 0.14, "largest_harvesting_figure_GPa": 0.2, "e_C_per_m2": {"e14": -0.13, "e15": 0.01, "e31": -0.01, "e36": -0.05}, "d_pC_per_N": {"d14": -6.4, "d15": 0.4, "d31": -0.6, "d36": -2.4}, "elastic_constants_GPa": {"C11": 60.4, "C12": 40.1, "C13": 41.4, "C33": 57.5, "C44": 20.6, "C66": 20.9, "C16": -0.3}}, "ground_state": {"method": "r²SCAN+rVV10", "program": "dft", "energy_above_hull_meV_per_atom": 0, "magnetic_order": "none"}, "notes_on_the_results": {"notes": ["The longitudinal e is largest in size along (x, y, z) = (0.58, 0.58, 0.58), at −0.12 C/m². Of that, +0.61 comes from the electrons with the atoms held, and −0.73 from the atoms' shifts.", "A plate's most nearly longitudinal thickness vibration has a coupling k² of up to 0.2%, with the plate's normal along (x, y, z) = (0.58, 0.58, 0.57). Along it, the static permittivity with the cell held is 10.7, and the stiffness against stretching is 75 GPa. A shear thickness vibration's k² is up to 0.9%, with the normal along (x, y, z) = (0.69, 0.73, 0.00).", "In a film that its substrate holds in the plane, the transverse coefficient e₃₁,f, which is the charge on its faces for a stretch in the plane, is up to 0.14 C/m² in size, with the film's normal along (x, y, z) = (0.56, 0.56, 0.62). The harvesting figure e₃₁,f²/ε is up to 0.2 GPa, with the normal along (x, y, z) = (0.58, 0.54, 0.62), where the film's relative permittivity is 10.7.", "In size, the largest longitudinal d is 2.9 pC/N, along (x, y, z) = (0.58, 0.58, 0.58). The largest voltage coefficient g of a plate with electrodes on its faces, which is d over the free crystal's permittivity, both along its normal, is 30.9 mV m/N, along (x, y, z) = (0.58, 0.58, 0.57). The largest shear coefficient of any cut is 6.5 pC/N in size, with the field along a, and the shear in the plane normal to the field. The crystal isn't polar, so an equal pressure on all sides gives no polarisation.", "The electrons' and the atoms' parts largely cancel, so e and the figures that follow from it are rough."]}, "run_times": {"this_property": ["r²SCAN+rVV10 finite-difference Γ-point phonons with their ground state (8 atoms, 5×5×5 k-mesh): 3.3 min on 16 vCPUs (AMD EPYC).", "r²SCAN DFPT permittivity and Born charges with their ground state (8 atoms, 5×5×5 k-mesh, 6×6×6 k-mesh for the field's response in a reduced basis): 4.2 min on 16 vCPUs (AMD EPYC).", "r²SCAN+rVV10 single point with Berry-phase polarisation, 3 runs (8 atoms, 5×5×5 k-mesh): 91 s to 1.9 min each on 4 vCPUs (Intel Xeon), summing to 5.3 min.", "r²SCAN+rVV10 single point with Berry-phase polarisation, 2 runs (8 atoms, 5×5×5 k-mesh): 51 to 62 s each on 16 vCPUs.", "Together these used 2.9 vCPU-hours."]}}